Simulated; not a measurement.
{"formula": "V2GeC", "space_group": "P6_3/mmc", "property": "relaxed structure and ground state", "method": {"name": "RPBE", "program": "dft", "in_general": "The crystal is relaxed with density functional theory in a plane-wave PAW code, using RPBE, a GGA functional, with spin. DFT starts from a learned potential's guess (PET-MAD or PET-OMat) where that lies near the starting structure, and from the starting structure too where the guess goes far. A few collinear magnetic orders are tried wherever a moment survives, and the relaxation keeps the starting symmetry unless such an order lowers it. All this is at 0 K, for perfectly ordered crystals, without zero-point energy, spin–orbit coupling, a Hubbard U or long-range dispersion forces."}, "values": {"volume_Å3_per_atom": 12.17, "density_g_per_cm3": 6.36, "formation_energy_eV_per_atom": -0.459, "band_gap_eV": 0.0, "magnetic_order": "none"}, "structure": {"cell": {"a": 3.023, "c": 12.306}, "sites": [["V", "4f", "1/3", "2/3", 0.5872], ["Ge", "2c", "1/3", "2/3", 0.25], ["C", "2a", 0, 0, 0]], "relaxed_in": "RPBE", "starting_structure": "a calculated one from the Materials Project", "before_relaxation": {"space_group": "P6_3/mmc", "cell": {"a": 3.005, "c": 12.024}, "sites": [["V", "4f", "1/3", "2/3", 0.5892], ["Ge", "2c", "1/3", "2/3", 0.25], ["C", "2a", 0, 0, 0]]}}, "notes_on_the_results": {"notes": ["Relaxed V₂GeC: space group P6_3/mmc, 8 atoms in the primitive cell, 12.17 Å³ per atom, 6.36 g/cm³", "Neighbours: V has 3 C at 2.05 Å, 3 Ge at 2.66 Å and 9 V (3 at 2.77 and 6 at 3.02 Å). Ge has 6 V at 2.66 Å and 6 Ge at 3.02 Å [anticuboctahedron]. C has 6 V at 2.05 Å [CV₆ octahedron, angles 85 to 95°].", "Formation energy: −0.459 eV per atom, from bcc V (space group Im-3m), Ge (space group Fd-3m) and graphite (space group P6_3/mmc).", "Magnetism: no moments. No lower state came from starting with parallel or opposed spins.", "Band gap (RPBE): none, so it is a metal. The density of states at the Fermi level, averaged over about 0.1 eV, is 0.69 per eV per atom."]}, "run_times": {"this_calculation": ["RPBE single point, 11 runs: from 3 s (8 atoms, 128 k-points, spin-polarised) to 8 s (16 atoms, 216 k-points, spin-polarised, light settings) on 4 vCPUs (AMD EPYC), summing to 57 s.", "RPBE relaxation (8 atoms, 441 k-points, 6 steps): 5 s on 4 vCPUs (AMD EPYC).", "RPBE single point with band energies (8 atoms, 676 k-points, bands at 216 k-points): 8 s on 4 vCPUs (AMD EPYC).", "Together these used 4.7 vCPU-minutes."]}}